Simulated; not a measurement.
{"formula": "GaAl2(PO4)3", "space_group": "C2", "property": "piezoelectric response", "method": {"name": "r²SCAN, from the Berry phases and stresses of strained cells, the Born charges and the vibrations at Γ, at 0 K", "program": "dft", "known_error": "In our tests of r²SCAN on three crystals like wurtzite, d₃₃ was 2 to 20% from the measured one, and a soft crystal's coefficients, or those whose electrons' and atoms' parts largely cancel, can be much further off."}, "notes": ["The coefficients are the independent ones of one domain, in Voigt's notation, with x along a and y in the plane of a and b. e is for a held strain, and d for a free crystal. Both change sign in the inverted crystal.", "The remaining notes are on the crystal's structure and ground state.", "The gap in r²SCAN is typically 20 to 30% too narrow, by our tests."], "structure": {"cell": {"a": 8.539, "b": 4.942, "c": 10.993, "beta": 90.58}, "sites": [["Ga", "2a", 0, 0.0021, 0], ["Al", "4c", 0.2304, 0.6976, 0.3329], ["P", "2b", 0, 0.0005, 0.5], ["P", "4c", 0.2292, 0.6994, 0.8322], ["O", "4c", 0.06, 0.8204, 0.3974], ["O", "4c", 0.0674, 0.7994, 0.8721], ["O", "4c", 0.1304, 0.1819, 0.55], ["O", "4c", 0.1589, 0.212, 0.0578], ["O", "4c", 0.2068, 0.3771, 0.2699], ["O", "4c", 0.2108, 0.4106, 0.7849]], "relaxed_in": "r²SCAN", "starting_structure": "a calculated one from the Materials Project"}, "values": {"largest_longitudinal_e_C_per_m2": 0.21, "largest_longitudinal_d_pC_per_N": 4.1, "largest_shear_d_pC_per_N": 8.3, "size_of_hydrostatic_d_pC_per_N": 0.0, "largest_longitudinal_g_mV_m_per_N": 90.4, "largest_thickness_coupling_k2_percent": 1.5, "largest_shear_thickness_coupling_k2_percent": 3.9, "largest_clamped_film_e31f_C_per_m2": 0.26, "largest_harvesting_figure_GPa": 1.5, "e_C_per_m2": {"e14": 0.1, "e16": 0.21, "e21": 0.18, "e22": -0.15, "e23": -0.03, "e25": -0.02, "e34": -0.01, "e36": 0.0}, "d_pC_per_N": {"d14": 0.7, "d16": 8.3, "d21": 3.6, "d22": -3.1, "d23": -0.5, "d25": 1.2, "d34": -0.3, "d36": 0.0}, "elastic_constants_GPa": {"C11": 67.5, "C12": 14.6, "C13": 19.4, "C22": 67.0, "C23": 17.7, "C33": 95.7, "C44": 42.3, "C55": 41.0, "C66": 24.7, "C15": -8.9, "C25": 11.9, "C35": -0.7, "C46": 8.8}}, "ground_state": {"method": "r²SCAN", "program": "dft", "energy_above_hull_meV_per_atom": 0, "magnetic_order": "none"}, "notes_on_the_results": {"notes": ["The longitudinal e is largest in size along (x, y, z) = (0.85, 0.52, 0.10), at +0.21 C/m². Of that, −0.17 comes from the electrons with the atoms held, and +0.38 from the atoms' shifts.", "A plate's most nearly longitudinal thickness vibration has a coupling k² of up to 1.5%, with the plate's normal along (x, y, z) = (0.86, 0.51, 0.05). Along it, the static permittivity with the cell held is 4.9, and the stiffness against stretching is 66 GPa. A shear thickness vibration's k² is up to 3.9%, with the normal along (x, y, z) = (1.00, 0.00, 0.04). Its motion is along (x, y, z) = (0.00, 1.00, 0.00), with an e of 0.21 C/m² in size and a stiffness at zero field of 25.5 GPa. The static permittivity along that normal is 5.0.", "In a film that its substrate holds in the plane, the transverse coefficient e₃₁,f, which is the charge on its faces for a stretch in the plane, is up to 0.26 C/m² in size, with the film's normal along (x, y, z) = (−0.89, 0.44, 0.12). With that normal, e₃₁,f is −0.26 C/m² for a stretch along (x, y, z) = (0.46, 0.83, 0.31), against −0.04 for one across that. Of the −0.26, +0.22 comes from the electrons with the atoms held, and −0.48 from the atoms' shifts. The harvesting figure e₃₁,f²/ε is up to 1.5 GPa, with the normal along (x, y, z) = (0.89, 0.45, −0.11), where the film's relative permittivity is 5.0.", "In size, the largest longitudinal d is 4.1 pC/N, along (x, y, z) = (0.86, 0.51, 0.06). The largest voltage coefficient g of a plate with electrodes on its faces, which is d over the free crystal's permittivity, both along its normal, is 90.4 mV m/N, along (x, y, z) = (0.85, 0.52, 0.07). The largest shear coefficient of any cut is 8.3 pC/N in size, with the field along a, and the shear in a plane that contains the field. The hydrostatic coefficient, which is the polarisation that an equal pressure on all sides gives, is 0.0 pC/N in size. For a field along the polar axis, in whichever sense gives the larger result, the least of the three principal strain coefficients is −3.1 pC/N."]}, "run_times": {"this_property": ["r²SCAN DFPT Γ-point phonons, permittivity and Born charges with their ground state (18 atoms, 50 k-points, further k-points of its own for the field's response): 50 s on 16 vCPUs (Intel Xeon).", "r²SCAN single point with Berry-phase polarisation, 6 runs (18 atoms, 75 k-points): 21 to 35 s each on 4 vCPUs (Intel Xeon), summing to 2.5 min.", "r²SCAN single point with Berry-phase polarisation, 3 runs (18 atoms, 75 k-points): 10 to 15 s each on 16 vCPUs (Intel Xeon), summing to 39 s.", "Together these used 34 vCPU-minutes."]}}